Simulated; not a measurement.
{"formula": "EuZn2Sb2", "space_group": "P-3m1", "property": "magnetic moments under pressure", "method": {"name": "r²SCAN+rVV10, from cells of slightly less and more volume with the shape and atoms relaxed, at 0 K", "program": "dft", "known_error": "In our tests of r²SCAN on three strongly magnetic metals, the net moment's fall with pressure was within 12% of the measured one in two of them, but three times too small in YFe₂, and in 29 crystals whose d ln m/d ln V was 1 or more, another meta-GGA found no magnetic order in half, and typically differed by a factor of two in the rest."}, "notes": ["The values leave out spin–orbit coupling.", "The remaining notes are on the crystal's structure and ground state.", "r²SCAN can make the volume of a compound of divalent Eu 5% too small."], "caution": "The crystal's structure or ground state is in some doubt; see the notes after the results.", "structure": {"cell": {"a": 4.486, "c": 7.425}, "sites": [["Eu", "1a", 0, 0, 0], ["Zn", "2d", "1/3", "2/3", 0.3622], ["Sb", "2d", "1/3", "2/3", 0.7348]], "relaxed_in": "r²SCAN+rVV10", "starting_structure": "a calculated one from the Materials Project"}, "values": {"log_moment_slope_with_log_volume": 0.0, "hydrostatic_bulk_modulus_GPa": 51.6}, "ground_state": {"method": "r²SCAN+rVV10", "program": "dft", "energy_above_hull_meV_per_atom": 0, "magnetic_order": "ferromagnetic", "kind_of_order_is_decided_in_this_method": false}, "notes_on_the_results": {"notes": ["With 2% less and more volume (steps of 0.02 in ln V), and the shape and atoms relaxed, in the same magnetic order, the pressure changes by +1.08 and −0.99 GPa, which is a bulk modulus of 51.6 GPa. Each 1% of volume changes a by 0.28% and c by 0.43%.", "The integral of the spin density's size, which is 1.44 μB per atom, changes by 0.00% when squeezed and by 0.00% when stretched, so d ln m/d ln V is 0.00. The net moment changes by −0.001 and +0.001 μB per formula unit.", "The remaining notes are on the crystal's structure and ground state.", "Learned potentials relaxed some other structures of this formula and put them higher, and DFT didn't calculate them, so one may still be lower.", "The magnetic order is undecided, since the lowest states are too close to rank with confidence.", "r²SCAN puts europium's filled 4f states too high, which often closes a gap, and then makes its magnetic order unreliable. In that functional the crystal's electrons nearly fill whole bands, so the real one may well be a semiconductor.", "Spin–orbit coupling takes the ground state's density of states at the Fermi level from 0.12 to 0.18 per eV per atom.", "r²SCAN+rVV10 can choose the wrong magnetic order in a metal."]}, "run_times": {"this_property": ["r²SCAN+rVV10 relaxation in a fixed cell, 5 runs (5 atoms, 847 k-points, spin-polarised): from 14 s (2 steps) to 23 s (4 steps) on 16 vCPUs (AMD EPYC), summing to 91 s."]}}